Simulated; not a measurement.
{"formula": "SrMgBe2F8", "space_group": "C2/m", "property": "Bader charges", "method": {"name": "r²SCAN, with Bader's analysis of the density", "program": "our DFT code", "known_error": "In our tests on over 100 crystals, our DFT code's and VASP's mean charges of an element differed by 0.01 e in the median, and by about 0.3 e at most, in perchlorates, where our DFT code's match a calculation with all the electrons."}, "notes": ["A Bader charge is not an oxidation state: in a salt it's usually smaller, and in an alloy it also counts how the atoms share the space.", "Our own script averages the atoms' charges, and gives any maximum of the density on a bond between two like atoms of a non-metal or metalloid to those atoms.", "The remaining notes are on the crystal's structure and ground state.", "The gap of a halide in r²SCAN is typically 25 to 35% too narrow, by our tests."], "values": {"mean_charges_e": {"Sr": 1.77, "Mg": 1.8, "Be": 1.78, "F": -0.89}, "mean_basin_volumes_Å3": {"Sr": 17.4, "Mg": 4.5, "Be": 1.3, "F": 15.3}}, "structure": {"cell": {"a": 7.923, "b": 5.241, "c": 7.208, "beta": 93.43}, "sites": [["Sr", "2a", 0, 0, 0], ["Mg", "2c", 0, 0, 0.5], ["Be", "4i", 0.3706, 0, 0.7197], ["F", "4i", 0.2384, 0, 0.5606], ["F", "4i", 0.3029, 0, 0.9181], ["F", "8j", 0.0191, 0.2538, 0.2925]], "relaxed_in": "r²SCAN", "starting_structure": "a calculated one from the Alexandria database"}, "ground_state": {"method": "r²SCAN", "program": "our DFT code", "energy_above_hull_meV_per_atom": 31, "magnetic_order": "none"}, "run_times": {"this_property": ["Our DFT code, r²SCAN single point with Bader charges (12 atoms, 288 k-points): 15 s on 4 vCPUs (Intel Xeon)."]}}